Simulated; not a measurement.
{"formula": "BaBiO(AsO4)", "space_group": "P-1", "property": "refractive index and optical absorption", "method": {"name": "r²SCAN with spin–orbit coupling, by independent particles, with the shift that would give HSE06's gap without the coupling, and without excitons, local fields or phonons", "program": "dft", "known_error": "In our tests it missed 15 measured gaps of compounds of Tl, Pb or Bi by 0.4 eV on average, mostly too low, and eight refractive indices were 4% too high."}, "notes": ["Each transition is smeared by 0.1 eV, which limits how well an onset is placed.", "The remaining notes are on the crystal's structure and ground state.", "With spin–orbit coupling a gap in r²SCAN is usually too narrow, so it needn't be nearer the real one than the gap without."], "values": {"refractive_index_at_long_wavelengths": 1.91, "electronic_permittivity": 3.65, "refractive_index_at_589_nm": 1.96, "refractive_index_at_589_nm_by_polarisation": {"at 32° from c": 1.92, "nearly perpendicular to the ac plane": 1.96, "at 45° from a": 2.0}, "birefringence_at_long_wavelengths": 0.067, "birefringence_at_589_nm": 0.08, "abbe_number": 27, "onset_of_direct_absorption_at_1_per_μm_eV": 4.52, "onset_above_band_gap_eV": 0.09, "onset_of_direct_absorption_at_10_per_μm_eV": 4.82, "direct_absorption_at_589_nm_per_μm": 0, "efficiency_of_an_ideal_solar_cell_0.5_μm_thick_by_direct_absorption_percent": 0.0}, "structure": {"cell": {"a": 6.257, "b": 7.193, "c": 7.257, "alpha": 106.93, "beta": 103.16, "gamma": 108.85}, "sites": [["Ba", "2i", 0.1871, 0.3371, 0.1311], ["Bi", "2i", 0.3872, 0.9521, 0.7444], ["As", "2i", 0.1777, 0.3537, 0.6523], ["O", "2i", 0.0229, 0.6374, 0.2312], ["O", "2i", 0.0423, 0.178, 0.4032], ["O", "2i", 0.2746, 0.9672, 0.9954], ["O", "2i", 0.3414, 0.5939, 0.6507], ["O", "2i", 0.3867, 0.294, 0.7913]], "relaxed_in": "r²SCAN", "starting_structure": "a guess, made by putting other elements into another crystal's structure, and relaxing or resizing it with learned potentials"}, "ground_state": {"method": "r²SCAN", "program": "dft", "energy_above_hull_meV_per_atom": 2, "magnetic_order": "none"}, "notes_on_the_results": {"notes": ["Every transition is moved up by 0.74 eV, which without the coupling would make the least direct gap 4.75 eV, as in HSE06. The coupling narrows r²SCAN's least direct gap by 0.32 eV, to 3.68 eV, which the shift makes 4.42 eV. It narrows r²SCAN's band gap by 0.32 eV, and the same change turns the 4.75 eV in HSE06 into 4.42 eV.", "Some polarisation reaches 1 per μm at 4.47 eV, and at 4.68 eV all of them do, a spread of 0.21 eV. The first polarisation lies at 42° from b and the last at 16° from c, 81° apart.", "Up to 11 eV, the mean ε₂, smoothed, has peaks of 3.2 at 6.1 eV and 3.6 at 7.2 eV.", "Without the coupling, by the same functional and shift, absorption would reach 1 per μm at 4.92 eV, which is 0.17 eV above its band gap of 4.75 eV; the spread between polarisations would be 0.23 eV; the index at 589 nm would be 1.94; the Abbe number would be 30.7; a film's efficiency would be 0.0%.", "The remaining notes are on the crystal's structure and ground state.", "Without spin–orbit coupling, a wide gap in r²SCAN of an oxide of Bi is typically within about 10% of the measured edge of absorption."]}, "run_times": {"this_property": ["r²SCAN single point (16 atoms, 36 k-points): 14 s on 4 vCPUs (AMD EPYC).", "HSE06 single point with band energies (16 atoms, 3×3×3 k-mesh, bands at 7 k-points): 24 s on 16 vCPUs (AMD EPYC).", "r²SCAN+SOC single point with band energies (16 atoms, 36 k-points, with a search for the band edges over many further k-points): 23 s on 16 vCPUs (AMD EPYC).", "r²SCAN+SOC single point with independent-particle optics (16 atoms, 80 k-points, 640-point k-mesh for the optics, 132 empty bands): 24 min on 32 vCPUs (AMD EPYC).", "r²SCAN single point with independent-particle optics, 2 runs (16 atoms, 80 k-points, 66 empty bands): 2.6 min (640-point k-mesh for the optics) and 3.2 min on 16 vCPUs (AMD EPYC).", "Together these used 14 vCPU-hours."]}}